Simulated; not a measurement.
{"formula": "CaVB4", "space_group": "P6/mmm", "property": "Bader charges", "method": {"name": "r²SCAN, with Bader's analysis of the density", "program": "our DFT code", "known_error": "In our tests on over 100 crystals, our DFT code's and VASP's mean charges of an element differed by 0.01 e in the median, and by about 0.3 e at most, in perchlorates, where our DFT code's match a calculation with all the electrons."}, "notes": ["A Bader charge is not an oxidation state: in a salt it's usually smaller, and in an alloy it also counts how the atoms share the space.", "Our own script averages the atoms' charges, and gives any maximum of the density on a bond between two like atoms of a non-metal or metalloid to those atoms.", "Electrons between the atoms, as in an electride, count as an atom's unless the density has a maximum there."], "caution": "The crystal's structure or ground state is in some doubt; see the notes after the results.", "values": {"mean_charges_e": {"Ca": 1.19, "V": 1.4, "B": -0.65}, "mean_basin_volumes_Å3": {"Ca": 11.8, "V": 8.2, "B": 9.4}}, "structure": {"cell": {"a": 3.04, "c": 7.225}, "sites": [["Ca", "1a", 0, 0, 0], ["V", "1b", 0, 0, 0.5], ["B", "4h", "1/3", "2/3", 0.2899]], "relaxed_in": "r²SCAN", "starting_structure": "a calculated one from the Open Quantum Materials Database"}, "ground_state": {"method": "r²SCAN", "program": "our DFT code", "energy_above_hull_meV_per_atom": 81, "magnetic_order": "antiferromagnetic", "kind_of_order_is_decided_in_this_method": false}, "notes_on_the_results": {"notes": ["The remaining notes are on the crystal's structure and ground state.", "The magnetic order is undecided, since the lowest states are too close to rank with confidence. Only some starts reach its moments, and DFT often gives such a metal moments that the real one lacks, so this one's may not be real."]}, "run_times": {"this_property": ["Our DFT code, r²SCAN single point with Bader charges (12 atoms, 896 k-points, spin-polarised): 24 s on 16 vCPUs (AMD EPYC)."]}}